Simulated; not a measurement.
{"formula": "K2NiTiS4", "space_group": "C2/c", "property": "relaxed structure and formation energy", "method": {"name": "r²SCAN+rVV10", "program": "dft"}, "notes": ["A learned potential took the relaxation's first steps, and DFT finished it. No distortion of lower symmetry was looked for, except any that an order of spins or orbitals brings, so the crystal may be unstable against one.", "The hull is built from a list of measured and predicted phases of these elements, in the same method. Most of those were relaxed by a learned potential and then loosely by DFT, which in a few left the potential's cell as it was.", "In our tests the cohesive energies of 22 transition metals missed by 0.4 eV per atom on average, and a compound carries its elements' errors in proportion.", "A label such as K1 counts that element's sites, in the structure's order.", "Our list of phases has no other structure of this formula, so none was compared.", "Its gap is called direct or indirect in the zone of the magnetic cell, which is twice as large as the crystal's primitive cell and folds its bands.", "Without a U, the gap in r²SCAN+rVV10 of a compound with moments on an open d shell can be several times too narrow.", "r²SCAN+rVV10 can choose the wrong magnetic order, or give one to a crystal that really has none."], "values": {"formation_energy_eV_per_atom": -1.277, "energy_above_hull_meV_per_atom": 50, "cohesive_energy_eV_per_atom": 4.27, "band_gap_eV": 1.04, "gap_is_direct": true, "least_direct_gap_eV": 1.04, "density_g_per_cm3": 2.56, "volume_Å3_per_atom": 25.34, "magnetic_order": "antiferromagnetic", "kind_of_order_is_decided_in_this_method": true, "net_moment_μB_per_formula_unit": 0.0, "dimensions_of_bonding": 3, "is_polar": false, "nearest_neighbours_Å": {"Ni–S": 2.24, "Ti–S": 2.25, "K–S": 3.36}, "neighbours": {"K1": "8 S (4 at 3.41, 2 at 3.45 and 2 at 3.46 Å)", "K2": "8 S at 3.36 to 3.43 Å", "Ni": "4 S (2 at 2.24 and 2 at 2.27 Å) and 2 Ti at 2.79 Å [NiS₄ tetrahedron, angles 103 to 120°]", "Ti": "4 S at 2.25 Å and 2 Ni at 2.79 Å [TiS₄ tetrahedron, angles 104 to 115°]", "S1": "1 Ni at 2.24 Å, 1 Ti at 2.25 Å (Ni–S–Ti 77°) and 4 K at 3.36 to 3.46 Å", "S2": "1 Ti at 2.25 Å, 1 Ni at 2.27 Å (Ti–S–Ni 76°) and 4 K (2 at 3.41, 1 at 3.43 and 1 at 3.45 Å)"}, "shortest_distances_of_other_pairs_Å": {"K–Ni": 3.78, "K–Ti": 3.84}, "lowest_mixture_of_other_formulas": [{"formula": "K2TiS3", "space_group": "C2/c", "share_of_atoms": 0.75, "formation_energy_eV_per_atom": -1.601, "structure_is_from": "the Materials Project"}, {"formula": "NiS", "space_group": "P6_3/mmc", "share_of_atoms": 0.25, "formation_energy_eV_per_atom": -0.506}], "energy_above_that_mixture_meV_per_atom": 50}, "structure": {"cell": {"a": 5.574, "b": 22.778, "c": 6.954, "beta": 113.32}, "sites": [["K", "4e", 0, 0.0529, 0.25], ["K", "4e", 0, 0.6957, 0.25], ["Ni", "4e", 0, 0.3695, 0.25], ["Ti", "4e", 0, 0.8753, 0.25], ["S", "8f", 0.1407, 0.1798, 0.5466], ["S", "8f", 0.1466, 0.4284, 0.0555]], "relaxed_in": "r²SCAN+rVV10", "before_relaxation": {"source": "a calculated one from the Alexandria database", "space_group": "Fddd", "origin_choice": 2, "cell": {"a": 5.596, "b": 13.136, "c": 23.41}, "sites": [["K", "16g", 0.125, 0.125, 0.4466], ["Ni", "8a", 0.125, 0.125, 0.125], ["Ti", "8b", 0.125, 0.125, 0.625], ["S", "32h", 0.1228, 0.2776, 0.3224]]}}, "notes_on_the_results": {"notes": ["The crystal's relaxation began in space group Fddd with 16 atoms in the primitive cell, and didn't keep that symmetry.", "Through its 4 S, Ni shares edges with 2 Ti. Through its 4 S, Ti shares edges with 2 Ni. That count leaves out K.", "The formation energy is relative to bcc K, ferromagnetic fcc Ni, ω-Ti (lower in r²SCAN+rVV10 than its usual form) and orthorhombic S₈."], "on_the_method": {"known_error": "On compounds with a large volume per atom in our tests, it missed measured formation enthalpies by 0.06 eV per atom and volumes by 1.7% on average. Its competing phases and elements may have used any of our builds. Put on one zero, their energies agreed within 0.13 meV per atom in nine of ten, but about one magnetic run in fifty ended in another state."}}, "run_times": {"relaxation_and_ground_state": ["The learned potential PET-OMat, first guess at the structure, which DFT may not use (16 atoms): 8 s on 4 vCPUs (AMD EPYC).", "r²SCAN+rVV10 single point, 2 runs (16 atoms): 16 s (48 k-points, light settings) and 24 s (20 k-points, spin-polarised) on 4 vCPUs (Intel Xeon).", "r²SCAN+rVV10 single point, 14 runs (spin-polarised): from 8 s (16 atoms, 48 k-points, light settings) to 1.8 min (32 atoms, 60 k-points) on 16 vCPUs (Intel Xeon), summing to 11 min.", "r²SCAN+rVV10 relaxation, 2 runs (spin-polarised): 20 s (16 atoms, 48 k-points, 5 steps) and 65 s (32 atoms, 24 k-points, 6 steps) on 16 vCPUs (Intel Xeon).", "r²SCAN+rVV10 single point with band energies, 3 runs (32 atoms, 60 k-points, spin-polarised): from 57 s (bands at 17 k-points) to 4.0 min (bands at 90 k-points) on 16 vCPUs, summing to 6.4 min.", "Together these used 5.0 vCPU-hours."]}}